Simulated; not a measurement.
{"formula": "Ba2FeSbO6", "space_group": "Fm-3m", "property": "altermagnetism and spin splitting", "method": {"name": "r²SCAN+U (U = 2.5 eV on Fe)", "program": "dft", "known_error": "Its classing of a given order agreed with a second analysis for all 137 antiferromagnets in our tests, so it is as sure as the calculated order and structure."}, "notes": ["The values leave out spin–orbit coupling.", "The remaining notes are on the crystal's structure and ground state.", "In our tests on oxides, the gap in r²SCAN with a U missed measured ones by 0.5 eV on average, and was about as often too wide as too narrow.", "r²SCAN+U can choose the wrong magnetic order, or give one to a crystal that really has none."], "values": {"is_altermagnet": false, "largest_spin_moment_within_a_sphere_μB": 4.02}, "structure": {"cell": {"a": 8.111}, "sites": [["Ba", "8c", 0.25, 0.25, 0.25], ["Fe", "4a", 0, 0, 0], ["Sb", "4b", 0.5, 0.5, 0.5], ["O", "24e", 0.253, 0, 0]], "relaxed_in": "r²SCAN+U (U = 2.5 eV on Fe)", "starting_structure": "a calculated one from the Alexandria database"}, "ground_state": {"method": "r²SCAN+U", "program": "dft", "energy_above_hull_meV_per_atom": 0, "magnetic_order": "antiferromagnetic"}, "notes_on_the_results": {"notes": ["In the calculated order, spins are opposed in 2/3 of the Fe–Fe pairs at 5.74 Å and in none at 8.11 Å. The real crystal's pattern can be another.", "It isn't an altermagnet, since a translation takes one spin's atoms to the other's, which makes the two spins' bands the same at every k-point. None of the orders that were searched is one."]}}